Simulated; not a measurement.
{"formula": "BaMg2Bi2", "space_group": "P-3m1", "property": "point defect", "of": {"defect": "interstitial Mg"}, "method": {"name": "HSE06 supercell at one k-point, with the atoms held where r²SCAN+rVV10 left them after a search in PBEsol, and corrected for its size", "program": "VASP 6.6.1, with our DFT code for the band gap and the permittivities, and pydefect 0.10.1 for the correction", "known_error": "This sort of defect wasn't checked systematically, but donors' levels deeper than 0.1 eV were 0.3 eV from measured ones on average, and anion vacancies' 0.5 eV."}, "notes": ["Charges from +2 to 0 were calculated, in a supercell of 50 atoms whose images lie 11.8 Å apart. There, at one mean-value k-point, away from Γ, VASP relaxed seven defect structures with PBEsol, and then, with r²SCAN+rVV10, the best at each charge that the defect held. A relaxation stops, often at its first step in the second functional, once it is predicted to gain under 4 meV more in the first or 8 meV in the second, and that gain is counted. One that runs out of steps may have up to 50 meV left. The size correction (after Kumagai and Oba) uses a static permittivity of 15.5 to 17.2 by axis.", "Only its likeliest places were calculated, so a lower one may have been missed. Only the nearest neighbours are listed, so longer bonds may be left out.", "The remaining notes are on the crystal's structure and ground state.", "The ground state's two gaps alone don't show whether spin–orbit coupling has inverted the bands.", "Without spin–orbit coupling, the gap in r²SCAN+rVV10 of a compound of Pb, Bi or Po can be far wider than the real one, as it is in PbTe and Bi₂Te₃.", "With spin–orbit coupling a gap in r²SCAN+rVV10 is usually too narrow, unless the bands are inverted, so it needn't be nearer the real one than the gap without."], "caution": "Some of these results are doubtful; see the notes after them.", "values": {"host_band_gap_eV": 1.12, "stable_charges": [2, 1, 0], "further_charges_may_be_stable": true, "transition_levels": [{"charges": "+2/+1", "above_valence_band_eV": null, "below_conduction_band_eV": null}, {"charges": "+1/0", "above_valence_band_eV": null, "below_conduction_band_eV": null}]}, "structure": {"cell": {"a": 4.864, "c": 8.247}, "sites": [["Ba", "1a", 0, 0, 0], ["Mg", "2d", "1/3", "2/3", 0.3778], ["Bi", "2d", "1/3", "2/3", 0.7357]], "relaxed_in": "r²SCAN+rVV10", "starting_structure": "a measured one from the Crystallography Open Database"}, "ground_state": {"method": "r²SCAN+rVV10", "program": "our DFT code", "energy_above_hull_meV_per_atom": 0, "magnetic_order": "none"}, "notes_on_the_results": {"notes": ["VASP then ran HSE06 on three of the defect's structures and on the perfect cell, with the atoms held. Those are the states that were stable in r²SCAN or might become so, and the hybrid hasn't tested any other charge. The valence-band top is the perfect cell's highest level, moved by r²SCAN's step from its k-point to the true top, and the gap of 1.1 eV is HSE06's by our DFT code. These values leave out spin–orbit coupling, which narrows the ground state's gap by 0.59 eV.", "A carrier is widely spread in the hybrid. In so small a cell its exchange with itself and the size correction then make its level too deep, so that isn't settled.", "As the Fermi level rises through the gap, the defect's charge goes from +2 to +1, then 0. (+2/+1) isn't settled, and came out 0.68 eV above the valence-band top and 0.44 eV below the conduction-band bottom. (+1/0) isn't settled, and came out 0.92 eV above the valence-band top and 0.20 eV below the conduction-band bottom. No negative state was found to be stable in the gap.", "Counting from the valence-band top, the study from r²SCAN+rVV10's energies, in the same gap, has (+2/+1) at 0.70 eV; (+1/0) at 0.96 eV.", "At a charge of +2, it has 6 Mg at 3.17 Å, 6 Bi at 3.28 to 3.33 Å and 2 Ba at 4.16 to 4.19 Å. At a charge of +1, with one unpaired electron, it has 6 Mg at 3.15 Å, 6 Bi at 3.35 Å and 2 Ba at 4.14 Å. At a charge of 0, it has 6 Mg at 3.10 to 3.15 Å, 6 Bi at 3.36 to 3.40 Å and 2 Ba at 4.09 Å.", "At a charge of +1 and 0 a carrier has a wide orbital, which in so small a cell gains up to 0.08 eV too much by exchange with itself, so it may be bound that much less.", "No run was made at a negative charge, since the search stops where PBEsol shows no level of the defect's own for more electrons, so such a state isn't ruled out."]}, "run_times": {"this_property": ["Our DFT code, r²SCAN single point, 2 runs (5 atoms): 4 s (75 k-points) and 6 s (288 k-points) on 4 vCPUs (AMD EPYC).", "Our DFT code, r²SCAN single point with band energies, 4 runs (5 atoms): from 5 s (75 k-points, bands at 12 k-points) to 8 s (75 k-points, bands at 68 k-points) on 4 vCPUs (AMD EPYC), summing to 26 s.", "Our DFT code, HSE06 single point with band energies (5 atoms, 144 k-points, bands at 2 k-points): 38 s on 16 vCPUs (AMD EPYC).", "Our DFT code, r²SCAN DFPT Γ-point phonons, permittivity and Born charges with their ground state (5 atoms, 196 k-points, 847-point k-mesh for the density and further k-points of its own for the field's response): 57 s on 16 vCPUs (AMD EPYC).", "pydefect, finite-size charge corrections, 8 runs: 2 s each on 4 vCPUs, summing to 16 s.", "Its runs, timed or not, include those on the perfect crystal, and the semilocal search for the defect's structures."]}}